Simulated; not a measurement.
{"formula": "LiH2PO4", "space_group": "Pna2_1", "property": "infrared spectrum", "method": {"name": "r²SCAN, from the harmonic vibrations at Γ and the Born charges", "program": "dft", "known_error": "In our tests of r²SCAN on 200 measured infrared and Raman lines of 41 crystals, half of the frequencies were within 1.6% and nine in ten within 7%, soft ones worst, but no intensity was compared with a measurement."}, "notes": ["By symmetry, the optical modes are 24A2, seen in Raman spectra alone; and 23A1 + 23B1 + 23B2, seen in both Raman and infrared spectra.", "Only a few kinds of bond are examined in naming a mode's motion, so it may also stretch others.", "The lines are at their harmonic, transverse frequencies. Stability away from Γ wasn't calculated. Intensities are areas, averaged over directions and for a mole of the formula as it's written. A relative one has the largest as 100, and is null where symmetry forbids the line. Brackets give the direction of the field that is absorbed. Only the main shares of the kinetic energy are given.", "The remaining notes are on the crystal's structure and ground state.", "The gap in r²SCAN is typically 20 to 30% too narrow, by our tests."], "caution": "Some of these results are doubtful; see the notes after them.", "structure": {"cell": {"a": 6.249, "b": 7.606, "c": 6.862}, "sites": [["Li", "4a", 0.0128, 0.2299, 0], ["H", "4a", -0.0217, 0.1055, 0.5627], ["H", "4a", 0.0452, 0.6415, 0.8859], ["P", "4a", 0.2022, 0.571, 0.1732], ["O", "4a", 0.0667, 0.4087, 0.1936], ["O", "4a", 0.0695, 0.004, 0.5994], ["O", "4a", 0.1154, 0.6951, 0.0057], ["O", "4a", 0.2293, 0.6854, 0.3495]], "relaxed_in": "r²SCAN", "starting_structure": "a measured one from the Crystallography Open Database"}, "values": {"infrared_active_lines": 69, "strongest_line_cm-1": 2693, "its_intensity_km_per_mol": 2562, "total_intensity_km_per_mol": 9051, "highest_polar_longitudinal_frequency_cm-1": 3289, "lines": [{"frequency_cm-1": 78, "symmetry": "A2", "relative_intensity": null, "raman_active": true, "kinetic_energy": "O 70%, P 28%", "motion": "shifts H₂PO₄ groups"}, {"frequency_cm-1": 93, "symmetry": "A1 (∥ c)", "relative_intensity": 0, "raman_active": true, "kinetic_energy": "O 81%"}, {"frequency_cm-1": 102, "symmetry": "B1 (∥ a)", "relative_intensity": 0, "raman_active": true, "kinetic_energy": "O 80%, P 17%"}, {"frequency_cm-1": 115, "symmetry": "A1 (∥ c)", "relative_intensity": 0, "raman_active": true, "kinetic_energy": "O 81%, P 16%"}, {"frequency_cm-1": 118, "symmetry": "B1 (∥ a)", "relative_intensity": 0, "raman_active": true, "kinetic_energy": "O 84%", "motion": "turns H₂PO₄ groups"}, {"frequency_cm-1": 120, "symmetry": "A2", "relative_intensity": null, "raman_active": true, "kinetic_energy": "O 87%", "motion": "turns H₂PO₄ groups"}, {"frequency_cm-1": 120, "symmetry": "B2 (∥ b)", "relative_intensity": 0, "raman_active": true, "kinetic_energy": "O 93%", "motion": "turns H₂PO₄ groups"}, {"frequency_cm-1": 125, "symmetry": "B2 (∥ b)", "relative_intensity": 0, "raman_active": true, "kinetic_energy": "O 69%, P 27%", "motion": "shifts H₂PO₄ groups"}, {"frequency_cm-1": 136, "symmetry": "A1 (∥ c)", "relative_intensity": 0, "raman_active": true, "kinetic_energy": "O 72%, Li 15%"}, {"frequency_cm-1": 137, "symmetry": "B2 (∥ b)", "relative_intensity": 0, "raman_active": true, "kinetic_energy": "O 86%", "motion": "turns H₂PO₄ groups"}, {"frequency_cm-1": 147, "symmetry": "A2", "relative_intensity": null, "raman_active": true, "kinetic_energy": "O 68%, P 28%", "motion": "shifts H₂PO₄ groups"}, {"frequency_cm-1": 157, "symmetry": "A2", "relative_intensity": null, "raman_active": true, "kinetic_energy": "O 68%, P 30%", "motion": "shifts H₂PO₄ groups"}, {"frequency_cm-1": 158, "symmetry": "B1 (∥ a)", "relative_intensity": 0, "raman_active": true, "kinetic_energy": "O 89%", "motion": "turns H₂PO₄ groups"}, {"frequency_cm-1": 160, "symmetry": "B2 (∥ b)", "relative_intensity": 0, "raman_active": true, "kinetic_energy": "O 77%"}, {"frequency_cm-1": 173, "symmetry": "A1 (∥ c)", "relative_intensity": 0, "raman_active": true, "kinetic_energy": "O 77%, P 17%", "motion": "turns H₂PO₄ groups"}, {"frequency_cm-1": 199, "symmetry": "B1 (∥ a)", "relative_intensity": 0, "raman_active": true, "kinetic_energy": "O 66%, P 24%", "motion": "shifts H₂PO₄ groups"}, {"frequency_cm-1": 225, "symmetry": "A2", "relative_intensity": null, "raman_active": true, "kinetic_energy": "O 92%", "motion": "turns H₂PO₄ groups"}, {"frequency_cm-1": 235, "symmetry": "B2 (∥ b)", "relative_intensity": 0, "raman_active": true, "kinetic_energy": "O 70%, P 17%"}, {"frequency_cm-1": 236, "symmetry": "B1 (∥ a)", "relative_intensity": 0, "raman_active": true, "kinetic_energy": "O 74%, P 20%", "motion": "shifts H₂PO₄ groups"}, {"frequency_cm-1": 256, "symmetry": "A2", "relative_intensity": null, "raman_active": true, "kinetic_energy": "O 86%", "motion": "turns H₂PO₄ groups"}, {"frequency_cm-1": 273, "symmetry": "A1 (∥ c)", "relative_intensity": 3, "raman_active": true, "kinetic_energy": "O 84%", "motion": "turns H₂PO₄ groups"}, {"frequency_cm-1": 325, "symmetry": "A1 (∥ c)", "relative_intensity": 0, "raman_active": true, "kinetic_energy": "Li 55%, O 43%"}, {"frequency_cm-1": 336, "symmetry": "B1 (∥ a)", "relative_intensity": 0, "raman_active": true, "kinetic_energy": "O 49%, Li 45%"}, {"frequency_cm-1": 347, "symmetry": "A2", "relative_intensity": null, "raman_active": true, "kinetic_energy": "O 59%, Li 39%", "motion": "bends H₂PO₄ groups"}, {"frequency_cm-1": 368, "symmetry": "A1 (∥ c)", "relative_intensity": 0, "raman_active": true, "kinetic_energy": "O 68%, Li 24%", "motion": "bends H₂PO₄ groups"}, {"frequency_cm-1": 376, "symmetry": "B2 (∥ b)", "relative_intensity": 1, "raman_active": true, "kinetic_energy": "O 75%, Li 17%", "motion": "bends H₂PO₄ groups"}, {"frequency_cm-1": 380, "symmetry": "B1 (∥ a)", "relative_intensity": 0, "raman_active": true, "kinetic_energy": "O 79%", "motion": "bends H₂PO₄ groups"}, {"frequency_cm-1": 382, "symmetry": "A2", "relative_intensity": null, "raman_active": true, "kinetic_energy": "O 49%, Li 46%"}, {"frequency_cm-1": 397, "symmetry": "A2", "relative_intensity": null, "raman_active": true, "kinetic_energy": "Li 52%, O 42%"}, {"frequency_cm-1": 399, "symmetry": "B2 (∥ b)", "relative_intensity": 3, "raman_active": true, "kinetic_energy": "Li 54%, O 41%"}, {"frequency_cm-1": 401, "symmetry": "A1 (∥ c)", "relative_intensity": 0, "raman_active": true, "kinetic_energy": "O 66%, Li 23%", "motion": "bends H₂PO₄ groups"}, {"frequency_cm-1": 409, "symmetry": "B1 (∥ a)", "relative_intensity": 0, "raman_active": true, "kinetic_energy": "Li 61%, O 36%"}, {"frequency_cm-1": 419, "symmetry": "B2 (∥ b)", "relative_intensity": 2, "raman_active": true, "kinetic_energy": "O 52%, Li 43%"}, {"frequency_cm-1": 423, "symmetry": "B1 (∥ a)", "relative_intensity": 3, "raman_active": true, "kinetic_energy": "Li 74%, O 22%"}, {"frequency_cm-1": 423, "symmetry": "A1 (∥ c)", "relative_intensity": 0, "raman_active": true, "kinetic_energy": "O 48%, Li 41%"}, {"frequency_cm-1": 427, "symmetry": "A2", "relative_intensity": null, "raman_active": true, "kinetic_energy": "Li 50%, O 39%"}, {"frequency_cm-1": 438, "symmetry": "B1 (∥ a)", "relative_intensity": 0, "raman_active": true, "kinetic_energy": "O 55%, Li 38%", "motion": "bends H₂PO₄ groups"}, {"frequency_cm-1": 441, "symmetry": "A1 (∥ c)", "relative_intensity": 7, "raman_active": true, "kinetic_energy": "Li 69%, O 28%"}, {"frequency_cm-1": 462, "symmetry": "B2 (∥ b)", "relative_intensity": 0, "raman_active": true, "kinetic_energy": "Li 84%"}, {"frequency_cm-1": 479, "symmetry": "B2 (∥ b)", "relative_intensity": 3, "raman_active": true, "kinetic_energy": "O 50%, Li 44%"}, {"frequency_cm-1": 494, "symmetry": "A1 (∥ c)", "relative_intensity": 8, "raman_active": true, "kinetic_energy": "O 56%, Li 22%, P 20%", "motion": "bends H₂PO₄ groups"}, {"frequency_cm-1": 496, "symmetry": "A2", "relative_intensity": null, "raman_active": true, "kinetic_energy": "O 43%, Li 38%, P 15%", "motion": "bends H₂PO₄ groups"}, {"frequency_cm-1": 518, "symmetry": "A2", "relative_intensity": null, "raman_active": true, "kinetic_energy": "O 67%, Li 18%", "motion": "bends H₂PO₄ groups"}, {"frequency_cm-1": 521, "symmetry": "B1 (∥ a)", "relative_intensity": 8, "raman_active": true, "kinetic_energy": "O 68%, P 22%", "motion": "bends H₂PO₄ groups"}, {"frequency_cm-1": 521, "symmetry": "B2 (∥ b)", "relative_intensity": 0, "raman_active": true, "kinetic_energy": "O 62%, P 18%, Li 15%", "motion": "bends H₂PO₄ groups"}, {"frequency_cm-1": 545, "symmetry": "B2 (∥ b)", "relative_intensity": 0, "raman_active": true, "kinetic_energy": "O 72%, P 19%", "motion": "bends H₂PO₄ groups"}, {"frequency_cm-1": 556, "symmetry": "A1 (∥ c)", "relative_intensity": 0, "raman_active": true, "kinetic_energy": "O 67%, P 23%", "motion": "bends H₂PO₄ groups"}, {"frequency_cm-1": 559, "symmetry": "B1 (∥ a)", "relative_intensity": 3, "raman_active": true, "kinetic_energy": "O 63%, Li 20%", "motion": "bends H₂PO₄ groups"}, {"frequency_cm-1": 563, "symmetry": "A2", "relative_intensity": null, "raman_active": true, "kinetic_energy": "O 76%", "motion": "bends H₂PO₄ groups"}, {"frequency_cm-1": 565, "symmetry": "B1 (∥ a)", "relative_intensity": 0, "raman_active": true, "kinetic_energy": "O 66%", "motion": "bends H₂PO₄ groups"}, {"frequency_cm-1": 566, "symmetry": "B2 (∥ b)", "relative_intensity": 0, "raman_active": true, "kinetic_energy": "O 71%, P 15%", "motion": "bends H₂PO₄ groups"}, {"frequency_cm-1": 567, "symmetry": "A1 (∥ c)", "relative_intensity": 0, "raman_active": true, "kinetic_energy": "O 61%, Li 23%", "motion": "bends H₂PO₄ groups"}, {"frequency_cm-1": 574, "symmetry": "A2", "relative_intensity": null, "raman_active": true, "kinetic_energy": "O 54%, Li 30%", "motion": "bends H₂PO₄ groups"}, {"frequency_cm-1": 786, "symmetry": "A2", "relative_intensity": null, "raman_active": true, "kinetic_energy": "H 88%", "motion": "bends H₂PO₄ groups"}, {"frequency_cm-1": 788, "symmetry": "A1 (∥ c)", "relative_intensity": 1, "raman_active": true, "kinetic_energy": "H 84%", "motion": "bends H₂PO₄ groups"}, {"frequency_cm-1": 797, "symmetry": "B2 (∥ b)", "relative_intensity": 0, "raman_active": true, "kinetic_energy": "H 89%", "motion": "bends H₂PO₄ groups"}, {"frequency_cm-1": 802, "symmetry": "B1 (∥ a)", "relative_intensity": 0, "raman_active": true, "kinetic_energy": "H 70%, O 25%", "motion": "bends H₂PO₄ groups"}, {"frequency_cm-1": 857, "symmetry": "B2 (∥ b)", "relative_intensity": 0, "raman_active": true, "kinetic_energy": "O 76%", "motion": "stretches P–O symmetrically"}, {"frequency_cm-1": 868, "symmetry": "B1 (∥ a)", "relative_intensity": 6, "raman_active": true, "kinetic_energy": "H 54%, O 40%", "motion": "bends H₂PO₄ groups"}, {"frequency_cm-1": 881, "symmetry": "A1 (∥ c)", "relative_intensity": 2, "raman_active": true, "kinetic_energy": "H 66%, O 23%", "motion": "bends H₂PO₄ groups"}, {"frequency_cm-1": 885, "symmetry": "A2", "relative_intensity": null, "raman_active": true, "kinetic_energy": "O 79%, P 16%", "motion": "stretches P–O"}, {"frequency_cm-1": 887, "symmetry": "A1 (∥ c)", "relative_intensity": 0, "raman_active": true, "kinetic_energy": "O 70%, P 25%", "motion": "stretches P–O"}, {"frequency_cm-1": 889, "symmetry": "B1 (∥ a)", "relative_intensity": 5, "raman_active": true, "kinetic_energy": "O 44%, P 30%, H 26%", "motion": "stretches P–O antisymmetrically"}, {"frequency_cm-1": 916, "symmetry": "A2", "relative_intensity": null, "raman_active": true, "kinetic_energy": "H 92%", "motion": "bends H₂PO₄ groups"}, {"frequency_cm-1": 925, "symmetry": "B2 (∥ b)", "relative_intensity": 2, "raman_active": true, "kinetic_energy": "H 49%, O 28%, P 23%"}, {"frequency_cm-1": 933, "symmetry": "A1 (∥ c)", "relative_intensity": 0, "raman_active": true, "kinetic_energy": "O 46%, H 39%", "motion": "stretches P–O"}, {"frequency_cm-1": 944, "symmetry": "B1 (∥ a)", "relative_intensity": 9, "raman_active": true, "kinetic_energy": "O 50%, H 38%", "motion": "stretches P–O"}, {"frequency_cm-1": 953, "symmetry": "B2 (∥ b)", "relative_intensity": 4, "raman_active": true, "kinetic_energy": "O 42%, H 40%, P 18%", "motion": "stretches P–O antisymmetrically"}, {"frequency_cm-1": 972, "symmetry": "A2", "relative_intensity": null, "raman_active": true, "kinetic_energy": "O 55%, P 37%", "motion": "stretches P–O antisymmetrically"}, {"frequency_cm-1": 1064, "symmetry": "A2", "relative_intensity": null, "raman_active": true, "kinetic_energy": "O 68%, P 28%", "motion": "stretches P–O symmetrically"}, {"frequency_cm-1": 1065, "symmetry": "A1 (∥ c)", "relative_intensity": 18, "raman_active": true, "kinetic_energy": "O 67%, P 29%", "motion": "stretches P–O symmetrically"}, {"frequency_cm-1": 1090, "symmetry": "B2 (∥ b)", "relative_intensity": 3, "raman_active": true, "kinetic_energy": "O 70%, P 30%", "motion": "stretches P–O symmetrically"}, {"frequency_cm-1": 1122, "symmetry": "B1 (∥ a)", "relative_intensity": 3, "raman_active": true, "kinetic_energy": "O 62%, P 29%", "motion": "stretches P–O symmetrically"}, {"frequency_cm-1": 1165, "symmetry": "B2 (∥ b)", "relative_intensity": 7, "raman_active": true, "kinetic_energy": "O 47%, P 30%, H 23%", "motion": "stretches P–O antisymmetrically"}, {"frequency_cm-1": 1182, "symmetry": "B1 (∥ a)", "relative_intensity": 5, "raman_active": true, "kinetic_energy": "O 43%, H 31%, P 25%", "motion": "stretches P–O antisymmetrically"}, {"frequency_cm-1": 1185, "symmetry": "A2", "relative_intensity": null, "raman_active": true, "kinetic_energy": "O 51%, P 34%", "motion": "stretches P–O antisymmetrically"}, {"frequency_cm-1": 1192, "symmetry": "A1 (∥ c)", "relative_intensity": 4, "raman_active": true, "kinetic_energy": "O 54%, P 43%", "motion": "stretches P–O antisymmetrically"}, {"frequency_cm-1": 1250, "symmetry": "A1 (∥ c)", "relative_intensity": 0, "raman_active": true, "kinetic_energy": "H 84%", "motion": "bends H₂PO₄ groups"}, {"frequency_cm-1": 1251, "symmetry": "B2 (∥ b)", "relative_intensity": 7, "raman_active": true, "kinetic_energy": "H 83%", "motion": "bends H₂PO₄ groups"}, {"frequency_cm-1": 1256, "symmetry": "A2", "relative_intensity": null, "raman_active": true, "kinetic_energy": "H 78%", "motion": "bends H₂PO₄ groups"}, {"frequency_cm-1": 1266, "symmetry": "B1 (∥ a)", "relative_intensity": 0, "raman_active": true, "kinetic_energy": "H 85%", "motion": "bends H₂PO₄ groups"}, {"frequency_cm-1": 1272, "symmetry": "A2", "relative_intensity": null, "raman_active": true, "kinetic_energy": "H 91%", "motion": "bends H₂PO₄ groups"}, {"frequency_cm-1": 1273, "symmetry": "A1 (∥ c)", "relative_intensity": 4, "raman_active": true, "kinetic_energy": "H 93%", "motion": "bends H₂PO₄ groups"}, {"frequency_cm-1": 1305, "symmetry": "B2 (∥ b)", "relative_intensity": 13, "raman_active": true, "kinetic_energy": "H 77%", "motion": "bends H₂PO₄ groups"}, {"frequency_cm-1": 1348, "symmetry": "B1 (∥ a)", "relative_intensity": 0, "raman_active": true, "kinetic_energy": "H 59%, O 21%, P 20%", "motion": "bends H₂PO₄ groups"}, {"frequency_cm-1": 2693, "symmetry": "A1 (∥ c)", "relative_intensity": 100, "raman_active": true, "kinetic_energy": "H 92%", "motion": "stretches O–H"}, {"frequency_cm-1": 2696, "symmetry": "A2", "relative_intensity": null, "raman_active": true, "kinetic_energy": "H 92%", "motion": "stretches O–H"}, {"frequency_cm-1": 2746, "symmetry": "B2 (∥ b)", "relative_intensity": 24, "raman_active": true, "kinetic_energy": "H 93%", "motion": "stretches O–H"}, {"frequency_cm-1": 2796, "symmetry": "B1 (∥ a)", "relative_intensity": 23, "raman_active": true, "kinetic_energy": "H 93%", "motion": "stretches O–H"}, {"frequency_cm-1": 3208, "symmetry": "A1 (∥ c)", "relative_intensity": 0, "raman_active": true, "kinetic_energy": "H 94%", "motion": "stretches O–H"}, {"frequency_cm-1": 3212, "symmetry": "B1 (∥ a)", "relative_intensity": 31, "raman_active": true, "kinetic_energy": "H 94%", "motion": "stretches O–H"}, {"frequency_cm-1": 3250, "symmetry": "A2", "relative_intensity": null, "raman_active": true, "kinetic_energy": "H 94%", "motion": "stretches O–H"}, {"frequency_cm-1": 3252, "symmetry": "B2 (∥ b)", "relative_intensity": 31, "raman_active": true, "kinetic_energy": "H 94%", "motion": "stretches O–H"}]}, "ground_state": {"method": "r²SCAN", "program": "dft", "energy_above_hull_meV_per_atom": 0, "magnetic_order": "none"}, "notes_on_the_results": {"notes": ["The Born charges, as means over directions and each element's atoms, are 1.07 for Li, 0.78 for H, 3.12 for P and −1.43 for O. A line's dipole needn't follow from the mean Born charges, since their principal values run from 0.29 to 1.96 for H and from −2.27 to −0.78 for O.", "A proton lies in a short hydrogen bond, which harmonic vibrations describe poorly."]}, "run_times": {"this_property": ["r²SCAN DFPT Γ-point phonons, permittivity and Born charges with their ground state (32 atoms, 36 k-points, further k-points of its own for the field's response): 71 s on 16 vCPUs (AMD EPYC)."]}}